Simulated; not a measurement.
{"formula": "Na3Y2ScS6", "space_group": "C2/m", "property": "effective masses", "method": {"name": "r²SCAN without spin–orbit coupling or phonons, as the bare bands' conductivity masses, averaged over each edge's carriers at 300 K", "program": "The DFT code and BoltzTraP2 26.3.1", "known_error": "In our tests against HSE06 with spin–orbit coupling, r²SCAN's mean masses were 8% off for the electrons of 12 semiconductors and 13% off for the holes of nine, which were mostly too light."}, "notes": ["A carrier's mass is the harmonic mean over directions.", "The distance to the next band is the least at one k-point, among the states within 0.1 eV of the edge.", "Coordinates of k are in the reciprocal axes of the conventional cell.", "The remaining notes are on the crystal's structure and ground state.", "The gap in r²SCAN is typically 20 to 30% too narrow, by our tests."], "structure": {"cell": {"a": 6.766, "b": 11.721, "c": 6.98, "beta": 108.88}, "sites": [["Na", "2a", 0, 0, 0], ["Na", "4g", 0, 0.3329, 0], ["Y", "4h", 0, 0.1666, 0.5], ["Sc", "2d", 0, 0.5, 0.5], ["S", "4i", 0.2539, 0, 0.7236], ["S", "8j", 0.2355, 0.3394, 0.7249]], "relaxed_in": "r²SCAN", "starting_structure": "a calculated one from the Alexandria database"}, "values": {"electron_mass_mₑ": 0.68, "electron_masses_by_direction_mₑ": {"along b": 0.57, "at 9° from the normal to the bc plane": 0.64, "at 9° from c": 0.92}, "electron_density_of_states_mass_mₑ": 1.4, "effective_density_of_conduction_states_at_300_K_per_cm3": 4.2e+19, "conduction_bottom_at": "zone-boundary point k = (0, 1, 0)", "distance_to_the_next_conduction_band_eV": 0.36, "hole_mass_mₑ": 0.94, "hole_masses_by_direction_mₑ": {"along a": 0.68, "along b": 0.68, "normal to the ab plane": 4.0}, "hole_density_of_states_mass_mₑ": 1.9, "effective_density_of_valence_states_at_300_K_per_cm3": 6.4e+19, "valence_top_at": "Γ", "distance_to_the_next_valence_band_eV": 0.0}, "ground_state": {"method": "r²SCAN", "program": "dft", "energy_above_hull_meV_per_atom": 8, "magnetic_order": "none"}, "notes_on_the_results": {"notes": ["Two bands meet at the valence top, to within 5 meV."]}, "run_times": {"this_property": ["r²SCAN single point with band energies, 5 runs (12 atoms, 36 k-points): from 8 s (bands at 68 k-points) to 25 s (bands at 259 k-points) on 16 vCPUs, summing to 70 s.", "BoltzTraP2, band interpolation and Boltzmann transport (12 atoms, 6 bands, 583 irreducible k-points): 9 s on 4 vCPUs (AMD EPYC).", "Together these used 19 vCPU-minutes."]}}